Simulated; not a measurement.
{"material": "amorphous Tb₀.₈Si₀.₂O₁.₆ on GaN", "family": "amorphous insulators on GaN and silicon carbide", "design": {"channel": "GaN", "host": "Tb", "guest": "Si", "share": 0.2, "nitrogen": 0}, "what": "one periodic stack of amorphous Tb₀.₈Si₀.₂O₁.₆ and GaN(0001), with two interfaces", "formula": "Ga120Tb32H18N120O73Si8", "method": "Quenched from the melt with the learned potential PET-MAD, and partly relaxed in r²SCAN (our DFT code) with the channel's inner planes held. The barriers use this stack's line-up, HSE06 edges for the channel, and dielectric-dependent PBE0 edges for the vibrating glass. The channel is two mirrored halves, whose backs are capped with hydrogen and face each other across a gap.", "check_against_measurements": {"summary": "Barriers for holes were compared with 18 photoemission values from three groups, mostly of simple oxides on GaN. A change of insulator within one group's values was 0.63 eV off, against 1.03 eV for predicting no change, but among the metal oxides alone it was hardly better than predicting no change. Barriers for electrons failed the same check (1.6 eV off, no better than no change), and oxynitrides, the interface's own dipole and the other properties are unchecked.", "properties": {"barrier for holes": {"bar": "missed, with an error in a change of 0.63 eV, where 0.5 was allowed and predicting no change gives 1.03", "least_change_taken_as_resolved": "0.65 eV"}}, "failed": {"barrier for electrons": "an error in a change of 1.63 eV, against a bar of 0.50 and 1.60 for predicting no change"}}, "known_limit": "Against 12 measured cases on GaN and SiC, ten of this method's conduction edges were within about 0.8 eV, as often high as low. MgO's was about 3 eV too low, and that of an oxide of Al and Ti 1.5 eV too high. So a change in the barrier for electrons between insulators was no better than predicting none. Where our DFT code holds a lanthanide's 4f shell in the core, it uses pslibrary's PAW files with an added f projector. That projector was set by agreement with VASP, so a repeat in VASP isn't wholly independent.", "caveats": ["The learned potential treated Tb as Y. DFT has Tb with its 4f shell in the core, so the edges leave out any 4f levels.", "By our own rule, a cell is partly crystallised if its cations' strongest Bragg peak is over half a perfect crystal's. Glassy ones have 0.15 to 0.4 of it, and some lie between.", "The hybrid's gaps of these glasses can miss those of real films by about 2 eV either way. Silica's is 9.9 eV against a measured 8.9 (Afanas'ev and Stesmans, 2000), and MgO's barriers on GaN are 2.3 eV for holes and 0.1 for electrons, against a measured 1.2 and 2.8 (Supardan and colleagues, 2019)."], "quench_ps": 13.8, "partly_crystallised": false, "strongest_bragg_peak_of_the_cations": 0.417, "barriers_ev": {"electrons": 1.755, "holes": 1.133}, "r2scan_gap_at_one_k_point_ev": 1.974, "largest_force_left_ev_angstrom": 0.134, "structure_from_learned_potential": {"lattice_angstrom": [[9.567, 5.524, 0.0], [-9.567, 5.524, 0.0], [0.0, 0.0, 45.729]], "sites_fractional": [["Ga", 0.0039, 0.5037, 0.6143], ["Ga", 0.1753, 0.844, 0.6106], ["Ga", 0.0034, 0.0035, 0.6125], ["Ga", 0.1695, 0.3382, 0.6156], ["Ga", 0.34, 0.6699, 0.6139], ["Ga", 0.3392, 0.1738, 0.6079], ["Ga", 0.5035, 0.5004, 0.6139], ["Ga", 0.6755, 0.8369, 0.6144], ["Ga", 0.5123, 0.0014, 0.6135], ["Ga", 0.6692, 0.3323, 0.6103], ["Ga", 0.8405, 0.6715, 0.6143], ["Ga", 0.8413, 0.1734, 0.614], ["N", 0.1725, 0.6733, 0.6004], ["N", 0.3452, 0.0059, 0.5985], ["N", 0.1677, 0.1716, 0.5989], ["N", 0.3368, 0.5017, 0.6002], ["N", 0.5073, 0.8336, 0.5995], ["N", 0.505, 0.3394, 0.5974], ["N", 0.6716, 0.6685, 0.6003], ["N", 0.8384, 0.0039, 0.5999], ["N", 0.6744, 0.1678, 0.5984], ["N", 0.8382, 0.5038, 0.5997], ["N", 0.0047, 0.8373, 0.599], ["N", 0.006, 0.3395, 0.5997], ["Ga", 0.1674, 0.6667, 0.557], ["Ga", 0.3356, 0.0003, 0.5559], ["Ga", 0.1655, 0.1678, 0.5563], ["Ga", 0.3335, 0.4997, 0.5574], ["Ga", 0.501, 0.8331, 0.557], ["Ga", 0.5013, 0.3354, 0.5555], ["Ga", 0.6671, 0.6669, 0.5573], ["Ga", 0.8334, 0.0004, 0.557], ["Ga", 0.6678, 0.1662, 0.5564], ["Ga", 0.8347, 0.5011, 0.5569], ["Ga", 0.9997, 0.8334, 0.5563], ["Ga", 0.0008, 0.334, 0.5572], ["N", 0.0, 0.5, 0.5428], ["N", 0.1667, 0.8333, 0.5428], ["N", 0.0, 0.0, 0.5428], ["N", 0.1667, 0.3333, 0.5428], ["N", 0.3333, 0.6667, 0.5428], ["N", 0.3333, 0.1667, 0.5428], ["N", 0.5, 0.5, 0.5428], ["N", 0.6667, 0.8333, 0.5428], ["N", 0.5, 0.0, 0.5428], ["N", 0.6667, 0.3333, 0.5428], ["N", 0.8333, 0.6667, 0.5428], ["N", 0.8333, 0.1667, 0.5428], ["Ga", 0.0, 0.5, 0.5], ["Ga", 0.1667, 0.8333, 0.5], ["Ga", 0.0, 0.0, 0.5], ["Ga", 0.1667, 0.3333, 0.5], ["Ga", 0.3333, 0.6667, 0.5], ["Ga", 0.3333, 0.1667, 0.5], ["Ga", 0.5, 0.5, 0.5], ["Ga", 0.6667, 0.8333, 0.5], ["Ga", 0.5, 0.0, 0.5], ["Ga", 0.6667, 0.3333, 0.5], ["Ga", 0.8333, 0.6667, 0.5], ["Ga", 0.8333, 0.1667, 0.5], ["N", 0.1667, 0.6667, 0.486], ["N", 0.3333, 1.0, 0.486], ["N", 0.1667, 0.1667, 0.486], ["N", 0.3333, 0.5, 0.486], ["N", 0.5, 0.8333, 0.486], ["N", 0.5, 0.3333, 0.486], ["N", 0.6667, 0.6667, 0.486], ["N", 0.8333, 1.0, 0.486], ["N", 0.6667, 0.1667, 0.486], ["N", 0.8333, 0.5, 0.486], ["N", 0.0, 0.8333, 0.486], ["N", 1.0, 0.3333, 0.486], ["Ga", 0.1667, 0.6667, 0.4432], ["Ga", 0.3333, 1.0, 0.4432], ["Ga", 0.1667, 0.1667, 0.4432], ["Ga", 0.3333, 0.5, 0.4432], ["Ga", 0.5, 0.8333, 0.4432], ["Ga", 0.5, 0.3333, 0.4432], ["Ga", 0.6667, 0.6667, 0.4432], ["Ga", 0.8333, 1.0, 0.4432], ["Ga", 0.6667, 0.1667, 0.4432], ["Ga", 0.8333, 0.5, 0.4432], ["Ga", 0.0, 0.8333, 0.4432], ["Ga", 1.0, 0.3333, 0.4432], ["N", 0.0, 0.5, 0.4292], ["N", 0.1667, 0.8333, 0.4292], ["N", 0.0, 0.0, 0.4292], ["N", 0.1667, 0.3333, 0.4292], ["N", 0.3333, 0.6667, 0.4292], ["N", 0.3333, 0.1667, 0.4292], ["N", 0.5, 0.5, 0.4292], ["N", 0.6667, 0.8333, 0.4292], ["N", 0.5, 0.0, 0.4292], ["N", 0.6667, 0.3333, 0.4292], ["N", 0.8333, 0.6667, 0.4292], ["N", 0.8333, 0.1667, 0.4292], ["Ga", 0.0, 0.5, 0.3864], ["Ga", 0.1667, 0.8333, 0.3864], ["Ga", 0.0, 0.0, 0.3864], ["Ga", 0.1667, 0.3333, 0.3864], ["Ga", 0.3333, 0.6667, 0.3864], ["Ga", 0.3333, 0.1667, 0.3864], ["Ga", 0.5, 0.5, 0.3864], ["Ga", 0.6667, 0.8333, 0.3864], ["Ga", 0.5, 0.0, 0.3864], ["Ga", 0.6667, 0.3333, 0.3864], ["Ga", 0.8333, 0.6667, 0.3864], ["Ga", 0.8333, 0.1667, 0.3864], ["N", 0.1667, 0.6667, 0.3724], ["N", 0.3333, 1.0, 0.3724], ["N", 0.1667, 0.1667, 0.3724], ["N", 0.3333, 0.5, 0.3724], ["N", 0.5, 0.8333, 0.3724], ["N", 0.5, 0.3333, 0.3724], ["N", 0.6667, 0.6667, 0.3724], ["N", 0.8333, 1.0, 0.3724], ["N", 0.6667, 0.1667, 0.3724], ["N", 0.8333, 0.5, 0.3724], ["N", 0.0, 0.8333, 0.3724], ["N", 1.0, 0.3333, 0.3724], ["H", 0.3333, 1.0, 0.3501], ["H", 0.1667, 0.1667, 0.3501], ["H", 0.3333, 0.5, 0.3501], ["H", 0.5, 0.8333, 0.3501], ["H", 0.6667, 0.6667, 0.3501], ["H", 0.6667, 0.1667, 0.3501], ["H", 0.8333, 0.5, 0.3501], ["H", 0.0, 0.8333, 0.3501], ["H", 1.0, 0.3333, 0.3501], ["Ga", 0.9988, 0.5011, 0.0004], ["Ga", 0.1619, 0.8287, 0.9997], ["Ga", 0.9991, 0.9976, 0.0003], ["Ga", 0.1584, 0.3289, 0.0028], ["Ga", 0.3382, 0.6642, 0.0005], ["Ga", 0.3271, 0.1612, 0.0031], ["Ga", 0.4886, 0.4889, 0.0009], ["Ga", 0.6653, 0.8347, 0.9993], ["Ga", 0.494, 0.9977, 0.9995], ["Ga", 0.6609, 0.3286, 0.9983], ["Ga", 0.8193, 0.6591, 0.9975], ["Ga", 0.8312, 0.1622, 0.997], ["N", 0.1688, 0.665, 0.014], ["N", 0.3274, 0.9952, 0.0144], ["N", 0.1621, 0.1634, 0.0158], ["N", 0.3276, 0.4938, 0.0152], ["N", 0.4997, 0.8348, 0.0142], ["N", 0.4974, 0.3289, 0.0145], ["N", 0.6548, 0.6607, 0.013], ["N", 0.8326, 0.9996, 0.0135], ["N", 0.6655, 0.1638, 0.0126], ["N", 0.8275, 0.4973, 0.0128], ["N", 0.9914, 0.8252, 0.0132], ["N", 0.9921, 0.3296, 0.0138], ["Ga", 0.1673, 0.6666, 0.0566], ["Ga", 0.3327, 0.9987, 0.057], ["Ga", 0.1658, 0.1659, 0.0577], ["Ga", 0.3331, 0.4998, 0.0574], ["Ga", 0.5004, 0.8339, 0.0566], ["Ga", 0.5007, 0.3333, 0.0571], ["Ga", 0.6656, 0.6663, 0.0562], ["Ga", 0.8334, 0.0006, 0.0563], ["Ga", 0.6672, 0.1665, 0.0558], ["Ga", 0.8323, 0.5, 0.056], ["Ga", 0.9987, 0.8319, 0.0561], ["Ga", 0.998, 0.3324, 0.0567], ["N", 0.0, 0.5, 0.0708], ["N", 0.1667, 0.8333, 0.0708], ["N", 0.0, 0.0, 0.0708], ["N", 0.1667, 0.3333, 0.0708], ["N", 0.3333, 0.6667, 0.0708], ["N", 0.3333, 0.1667, 0.0708], ["N", 0.5, 0.5, 0.0708], ["N", 0.6667, 0.8333, 0.0708], ["N", 0.5, 0.0, 0.0708], ["N", 0.6667, 0.3333, 0.0708], ["N", 0.8333, 0.6667, 0.0708], ["N", 0.8333, 0.1667, 0.0708], ["Ga", 0.0, 0.5, 0.1136], ["Ga", 0.1667, 0.8333, 0.1136], ["Ga", 0.0, 0.0, 0.1136], ["Ga", 0.1667, 0.3333, 0.1136], ["Ga", 0.3333, 0.6667, 0.1136], ["Ga", 0.3333, 0.1667, 0.1136], ["Ga", 0.5, 0.5, 0.1136], ["Ga", 0.6667, 0.8333, 0.1136], ["Ga", 0.5, 0.0, 0.1136], ["Ga", 0.6667, 0.3333, 0.1136], ["Ga", 0.8333, 0.6667, 0.1136], ["Ga", 0.8333, 0.1667, 0.1136], ["N", 0.1667, 0.6667, 0.1276], ["N", 0.3333, 1.0, 0.1276], ["N", 0.1667, 0.1667, 0.1276], ["N", 0.3333, 0.5, 0.1276], ["N", 0.5, 0.8333, 0.1276], ["N", 0.5, 0.3333, 0.1276], ["N", 0.6667, 0.6667, 0.1276], ["N", 0.8333, 1.0, 0.1276], ["N", 0.6667, 0.1667, 0.1276], ["N", 0.8333, 0.5, 0.1276], ["N", 0.0, 0.8333, 0.1276], ["N", 1.0, 0.3333, 0.1276], ["Ga", 0.1667, 0.6667, 0.1704], ["Ga", 0.3333, 1.0, 0.1704], ["Ga", 0.1667, 0.1667, 0.1704], ["Ga", 0.3333, 0.5, 0.1704], ["Ga", 0.5, 0.8333, 0.1704], ["Ga", 0.5, 0.3333, 0.1704], ["Ga", 0.6667, 0.6667, 0.1704], ["Ga", 0.8333, 1.0, 0.1704], ["Ga", 0.6667, 0.1667, 0.1704], ["Ga", 0.8333, 0.5, 0.1704], ["Ga", 0.0, 0.8333, 0.1704], ["Ga", 1.0, 0.3333, 0.1704], ["N", 0.0, 0.5, 0.1844], ["N", 0.1667, 0.8333, 0.1844], ["N", 0.0, 0.0, 0.1844], ["N", 0.1667, 0.3333, 0.1844], ["N", 0.3333, 0.6667, 0.1844], ["N", 0.3333, 0.1667, 0.1844], ["N", 0.5, 0.5, 0.1844], ["N", 0.6667, 0.8333, 0.1844], ["N", 0.5, 0.0, 0.1844], ["N", 0.6667, 0.3333, 0.1844], ["N", 0.8333, 0.6667, 0.1844], ["N", 0.8333, 0.1667, 0.1844], ["Ga", 0.0, 0.5, 0.2272], ["Ga", 0.1667, 0.8333, 0.2272], ["Ga", 0.0, 0.0, 0.2272], ["Ga", 0.1667, 0.3333, 0.2272], ["Ga", 0.3333, 0.6667, 0.2272], ["Ga", 0.3333, 0.1667, 0.2272], ["Ga", 0.5, 0.5, 0.2272], ["Ga", 0.6667, 0.8333, 0.2272], ["Ga", 0.5, 0.0, 0.2272], ["Ga", 0.6667, 0.3333, 0.2272], ["Ga", 0.8333, 0.6667, 0.2272], ["Ga", 0.8333, 0.1667, 0.2272], ["N", 0.1667, 0.6667, 0.2412], ["N", 0.3333, 1.0, 0.2412], ["N", 0.1667, 0.1667, 0.2412], ["N", 0.3333, 0.5, 0.2412], ["N", 0.5, 0.8333, 0.2412], ["N", 0.5, 0.3333, 0.2412], ["N", 0.6667, 0.6667, 0.2412], ["N", 0.8333, 1.0, 0.2412], ["N", 0.6667, 0.1667, 0.2412], ["N", 0.8333, 0.5, 0.2412], ["N", 0.0, 0.8333, 0.2412], ["N", 1.0, 0.3333, 0.2412], ["H", 0.3333, 1.0, 0.2635], ["H", 0.1667, 0.1667, 0.2635], ["H", 0.3333, 0.5, 0.2635], ["H", 0.5, 0.8333, 0.2635], ["H", 0.6667, 0.6667, 0.2635], ["H", 0.6667, 0.1667, 0.2635], ["H", 0.8333, 0.5, 0.2635], ["H", 0.0, 0.8333, 0.2635], ["H", 1.0, 0.3333, 0.2635], ["O", 0.6421, 0.7794, 0.772], ["O", 0.0013, 0.1817, 0.8746], ["O", 0.6985, 0.8454, 0.6553], ["Tb", 0.4629, 0.1595, 0.9296], ["O", 0.8931, 0.3021, 0.7333], ["O", 0.0353, 0.5865, 0.8556], ["O", 0.6482, 0.317, 0.9579], ["Tb", 0.5165, 0.6731, 0.6792], ["O", 0.9472, 0.1479, 0.7662], ["O", 0.0528, 0.4811, 0.9033], ["O", 0.1287, 0.0164, 0.8555], ["O", 0.6467, 0.2798, 0.754], ["Tb", 0.6612, 0.4916, 0.7454], ["O", 0.3496, 0.0543, 0.7787], ["O", 0.9157, 0.9427, 0.8096], ["O", 0.1158, 0.2612, 0.7189], ["O", 0.8353, 0.5064, 0.7168], ["O", 0.0494, 0.7484, 0.7114], ["O", 0.5033, 0.4925, 0.6549], ["Tb", 0.5487, 0.2227, 0.8005], ["O", 0.3833, 0.0595, 0.8349], ["Tb", 0.903, 0.9566, 0.8606], ["Tb", 0.5605, 0.13, 0.8649], ["O", 0.3458, 0.6806, 0.6542], ["O", 0.2792, 0.2592, 0.8156], ["Tb", 0.0597, 0.3878, 0.7688], ["Si", 0.7264, 0.2208, 0.7339], ["O", 0.6916, 0.2002, 0.699], ["O", 0.6695, 0.3261, 0.838], ["Si", 0.9931, 0.5787, 0.8894], ["Tb", 0.1819, 0.7016, 0.6761], ["O", 0.4172, 0.0062, 0.7182], ["Tb", 0.7515, 0.9922, 0.7916], ["O", 0.3535, 0.7847, 0.8457], ["Tb", 0.5661, 0.6521, 0.935], ["O", 0.0273, 0.5797, 0.762], ["Tb", 0.6991, 0.4862, 0.6771], ["O", 0.2958, 0.4727, 0.7807], ["Tb", 0.0033, 0.3448, 0.6853], ["O", 0.8631, 0.1799, 0.6541], ["O", 0.1525, 0.8139, 0.9596], ["Tb", 0.6089, 0.9671, 0.9315], ["Tb", 0.3389, 0.1445, 0.7404], ["O", 0.6762, 0.8468, 0.8398], ["Tb", 0.9571, 0.5964, 0.8108], ["O", 0.8313, 0.6587, 0.8426], ["Tb", 0.9705, 0.8138, 0.937], ["O", 0.017, 0.0031, 0.9604], ["O", 0.4558, 0.3617, 0.7716], ["Tb", 0.3111, 0.3347, 0.6878], ["O", 0.6747, 0.1677, 0.9071], ["O", 0.0099, 0.5067, 0.9603], ["O", 0.6559, 0.0512, 0.7443], ["Si", 0.4939, 0.9321, 0.7339], ["O", 0.0307, 0.9942, 0.6536], ["O", 0.3885, 0.5269, 0.7126], ["O", 0.3628, 0.6571, 0.9608], ["Tb", 0.2004, 0.6661, 0.9386], ["Tb", 0.224, 0.8728, 0.8644], ["Si", 0.3798, 0.405, 0.7986], ["O", 0.6938, 0.6539, 0.7067], ["O", 0.5243, 0.8378, 0.7104], ["Tb", 0.1451, 0.0165, 0.8053], ["O", 0.442, 0.4468, 0.9584], ["O", 0.1975, 0.8898, 0.6528], ["O", 0.7851, 0.5868, 0.7816], ["O", 0.1613, 0.3094, 0.9621], ["Tb", 0.3696, 0.8879, 0.8048], ["O", 0.2474, 0.2541, 0.9163], ["Tb", 0.8295, 0.3497, 0.9347], ["O", 0.5391, 0.0032, 0.6534], ["Tb", 0.717, 0.0175, 0.6821], ["O", 0.832, 0.5032, 0.8994], ["O", 0.1183, 0.0625, 0.7526], ["O", 0.6714, 0.8496, 0.9592], ["O", 0.7847, 0.6598, 0.9576], ["Tb", 0.2794, 0.2488, 0.868], ["Si", 0.9993, 0.5965, 0.7281], ["Tb", 0.7226, 0.7073, 0.8102], ["O", 0.386, 0.9912, 0.8966], ["O", 0.2814, 0.4518, 0.8608], ["Si", 0.2963, 0.3046, 0.9497], ["O", 0.0001, 0.4054, 0.811], ["Si", 0.0166, 0.1141, 0.7378], ["O", 0.3201, 0.1649, 0.6486], ["Tb", 0.9987, 0.1341, 0.9278], ["O", 0.9022, 0.925, 0.907], ["O", 0.1033, 0.5479, 0.7114], ["Tb", 0.0713, 0.3941, 0.8567], ["Tb", 0.4702, 0.6823, 0.8634], ["O", 0.2224, 0.0733, 0.6963], ["O", 0.8981, 0.0056, 0.7137], ["O", 0.6391, 0.3128, 0.6493], ["Tb", 0.6692, 0.4839, 0.8692], ["O", 0.4014, 0.8223, 0.7592], ["O", 0.0809, 0.7359, 0.9028], ["Tb", 0.9005, 0.819, 0.6935], ["O", 0.4802, 0.0056, 0.9594], ["O", 0.6038, 0.0576, 0.8063], ["Si", 0.1849, 0.0267, 0.6631], ["O", 0.4926, 0.7741, 0.9071], ["O", 0.3214, 0.1798, 0.9624], ["Tb", 0.4903, 0.1424, 0.6772], ["O", 0.8407, 0.1646, 0.9547], ["O", 0.0198, 0.5158, 0.6545], ["O", 0.4851, 0.2739, 0.8846], ["O", 0.1385, 0.8144, 0.8121], ["O", 0.4978, 0.3199, 0.7056], ["O", 0.1691, 0.3432, 0.6561], ["Tb", 0.4443, 0.6509, 0.7522], ["O", 0.8513, 0.6769, 0.6546], ["O", 0.5051, 0.5232, 0.8187], ["O", 0.5799, 0.5937, 0.8904]]}, "structure_after_r2scan": {"lattice_angstrom": [[9.567, 5.524, 0.0], [-9.567, 5.524, 0.0], [0.0, 0.0, 45.729]], "sites_fractional": [["Ga", 0.0027, 0.5036, 0.6148], ["Ga", 0.1744, 0.8444, 0.6109], ["Ga", 0.002, 0.0032, 0.6124], ["Ga", 0.1684, 0.3384, 0.6158], ["Ga", 0.3391, 0.6696, 0.6143], ["Ga", 0.3381, 0.1743, 0.6082], ["Ga", 0.5025, 0.5003, 0.6142], ["Ga", 0.6751, 0.837, 0.6149], ["Ga", 0.5116, 0.0008, 0.614], ["Ga", 0.6677, 0.3312, 0.6107], ["Ga", 0.8397, 0.6714, 0.6146], ["Ga", 0.8403, 0.1732, 0.6143], ["N", 0.1716, 0.6736, 0.6008], ["N", 0.3446, 0.0064, 0.5988], ["N", 0.1665, 0.1715, 0.5989], ["N", 0.336, 0.5017, 0.6003], ["N", 0.5068, 0.8333, 0.5997], ["N", 0.504, 0.3393, 0.5975], ["N", 0.671, 0.6687, 0.6005], ["N", 0.8375, 0.004, 0.5999], ["N", 0.6734, 0.1671, 0.5986], ["N", 0.837, 0.5032, 0.5999], ["N", 0.0043, 0.8374, 0.599], ["N", 0.0051, 0.3398, 0.5999], ["Ga", 0.1672, 0.6668, 0.5572], ["Ga", 0.3358, 0.0005, 0.5561], ["Ga", 0.1653, 0.1679, 0.5564], ["Ga", 0.3334, 0.4997, 0.5575], ["Ga", 0.5011, 0.8331, 0.5572], ["Ga", 0.5012, 0.3355, 0.5556], ["Ga", 0.667, 0.667, 0.5575], ["Ga", 0.8332, 0.0005, 0.557], ["Ga", 0.6677, 0.1661, 0.5565], ["Ga", 0.8346, 0.5011, 0.5571], ["Ga", 0.9996, 0.8334, 0.5564], ["Ga", 0.0008, 0.3341, 0.5573], ["N", 0.0, 0.5, 0.5428], ["N", 0.1667, 0.8333, 0.5428], ["N", 0.0, 0.0, 0.5428], ["N", 0.1667, 0.3333, 0.5428], ["N", 0.3333, 0.6667, 0.5428], ["N", 0.3333, 0.1667, 0.5428], ["N", 0.5, 0.5, 0.5428], ["N", 0.6667, 0.8333, 0.5428], ["N", 0.5, 0.0, 0.5428], ["N", 0.6667, 0.3333, 0.5428], ["N", 0.8333, 0.6667, 0.5428], ["N", 0.8333, 0.1667, 0.5428], ["Ga", 0.0, 0.5, 0.5], ["Ga", 0.1667, 0.8333, 0.5], ["Ga", 0.0, 0.0, 0.5], ["Ga", 0.1667, 0.3333, 0.5], ["Ga", 0.3333, 0.6667, 0.5], ["Ga", 0.3333, 0.1667, 0.5], ["Ga", 0.5, 0.5, 0.5], ["Ga", 0.6667, 0.8333, 0.5], ["Ga", 0.5, 0.0, 0.5], ["Ga", 0.6667, 0.3333, 0.5], ["Ga", 0.8333, 0.6667, 0.5], ["Ga", 0.8333, 0.1667, 0.5], ["N", 0.1667, 0.6667, 0.486], ["N", 0.3333, 1.0, 0.486], ["N", 0.1667, 0.1667, 0.486], ["N", 0.3333, 0.5, 0.486], ["N", 0.5, 0.8333, 0.486], ["N", 0.5, 0.3333, 0.486], ["N", 0.6667, 0.6667, 0.486], ["N", 0.8333, 1.0, 0.486], ["N", 0.6667, 0.1667, 0.486], ["N", 0.8333, 0.5, 0.486], ["N", 0.0, 0.8333, 0.486], ["N", 1.0, 0.3333, 0.486], ["Ga", 0.1667, 0.6667, 0.4432], ["Ga", 0.3333, 1.0, 0.4432], ["Ga", 0.1667, 0.1667, 0.4432], ["Ga", 0.3333, 0.5, 0.4432], ["Ga", 0.5, 0.8333, 0.4432], ["Ga", 0.5, 0.3333, 0.4432], ["Ga", 0.6667, 0.6667, 0.4432], ["Ga", 0.8333, 1.0, 0.4432], ["Ga", 0.6667, 0.1667, 0.4432], ["Ga", 0.8333, 0.5, 0.4432], ["Ga", 0.0, 0.8333, 0.4432], ["Ga", 1.0, 0.3333, 0.4432], ["N", 0.0, 0.5, 0.4292], ["N", 0.1667, 0.8333, 0.4292], ["N", 0.0, 0.0, 0.4292], ["N", 0.1667, 0.3333, 0.4292], ["N", 0.3333, 0.6667, 0.4292], ["N", 0.3333, 0.1667, 0.4292], ["N", 0.5, 0.5, 0.4292], ["N", 0.6667, 0.8333, 0.4292], ["N", 0.5, 0.0, 0.4292], ["N", 0.6667, 0.3333, 0.4292], ["N", 0.8333, 0.6667, 0.4292], ["N", 0.8333, 0.1667, 0.4292], ["Ga", 0.0, 0.5, 0.3864], ["Ga", 0.1667, 0.8333, 0.3864], ["Ga", 0.0, 0.0, 0.3864], ["Ga", 0.1667, 0.3333, 0.3864], ["Ga", 0.3333, 0.6667, 0.3864], ["Ga", 0.3333, 0.1667, 0.3864], ["Ga", 0.5, 0.5, 0.3864], ["Ga", 0.6667, 0.8333, 0.3864], ["Ga", 0.5, 0.0, 0.3864], ["Ga", 0.6667, 0.3333, 0.3864], ["Ga", 0.8333, 0.6667, 0.3864], ["Ga", 0.8333, 0.1667, 0.3864], ["N", 0.1667, 0.6667, 0.3724], ["N", 0.3333, 1.0, 0.3724], ["N", 0.1667, 0.1667, 0.3724], ["N", 0.3333, 0.5, 0.3724], ["N", 0.5, 0.8333, 0.3724], ["N", 0.5, 0.3333, 0.3724], ["N", 0.6667, 0.6667, 0.3724], ["N", 0.8333, 1.0, 0.3724], ["N", 0.6667, 0.1667, 0.3724], ["N", 0.8333, 0.5, 0.3724], ["N", 0.0, 0.8333, 0.3724], ["N", 1.0, 0.3333, 0.3724], ["H", 0.3333, 1.0, 0.3501], ["H", 0.1667, 0.1667, 0.3501], ["H", 0.3333, 0.5, 0.3501], ["H", 0.5, 0.8333, 0.3501], ["H", 0.6667, 0.6667, 0.3501], ["H", 0.6667, 0.1667, 0.3501], ["H", 0.8333, 0.5, 0.3501], ["H", 0.0, 0.8333, 0.3501], ["H", 1.0, 0.3333, 0.3501], ["Ga", 0.0002, 0.5019, 0.0004], ["Ga", 0.162, 0.8284, 0.9997], ["Ga", 0.9994, 0.9973, 0.0003], ["Ga", 0.1583, 0.3286, 0.003], ["Ga", 0.3373, 0.6636, 0.0013], ["Ga", 0.3274, 0.161, 0.0033], ["Ga", 0.4882, 0.488, 0.0012], ["Ga", 0.6649, 0.8354, 0.9992], ["Ga", 0.4944, 0.9978, 0.9996], ["Ga", 0.6621, 0.3293, 0.9988], ["Ga", 0.8191, 0.6594, 0.9983], ["Ga", 0.8311, 0.1624, 0.9975], ["N", 0.1689, 0.6655, 0.0144], ["N", 0.3278, 0.9952, 0.0145], ["N", 0.1623, 0.1631, 0.0159], ["N", 0.3274, 0.4928, 0.0155], ["N", 0.4997, 0.8352, 0.0144], ["N", 0.4978, 0.3288, 0.0147], ["N", 0.6539, 0.6609, 0.0132], ["N", 0.8329, 0.9995, 0.0135], ["N", 0.6655, 0.1638, 0.013], ["N", 0.8286, 0.4979, 0.0131], ["N", 0.9918, 0.8254, 0.0134], ["N", 0.9926, 0.3299, 0.014], ["Ga", 0.1672, 0.6668, 0.0567], ["Ga", 0.3327, 0.9985, 0.0569], ["Ga", 0.1657, 0.1658, 0.0577], ["Ga", 0.3329, 0.4995, 0.0575], ["Ga", 0.5004, 0.8342, 0.0566], ["Ga", 0.5007, 0.3333, 0.0571], ["Ga", 0.6653, 0.6664, 0.0562], ["Ga", 0.8334, 0.0006, 0.0562], ["Ga", 0.6671, 0.1663, 0.0558], ["Ga", 0.8326, 0.5001, 0.056], ["Ga", 0.9987, 0.832, 0.0561], ["Ga", 0.998, 0.3325, 0.0566], ["N", 0.0, 0.5, 0.0708], ["N", 0.1667, 0.8333, 0.0708], ["N", 0.0, 0.0, 0.0708], ["N", 0.1667, 0.3333, 0.0708], ["N", 0.3333, 0.6667, 0.0708], ["N", 0.3333, 0.1667, 0.0708], ["N", 0.5, 0.5, 0.0708], ["N", 0.6667, 0.8333, 0.0708], ["N", 0.5, 0.0, 0.0708], ["N", 0.6667, 0.3333, 0.0708], ["N", 0.8333, 0.6667, 0.0708], ["N", 0.8333, 0.1667, 0.0708], ["Ga", 0.0, 0.5, 0.1136], ["Ga", 0.1667, 0.8333, 0.1136], ["Ga", 0.0, 0.0, 0.1136], ["Ga", 0.1667, 0.3333, 0.1136], ["Ga", 0.3333, 0.6667, 0.1136], ["Ga", 0.3333, 0.1667, 0.1136], ["Ga", 0.5, 0.5, 0.1136], ["Ga", 0.6667, 0.8333, 0.1136], ["Ga", 0.5, 0.0, 0.1136], ["Ga", 0.6667, 0.3333, 0.1136], ["Ga", 0.8333, 0.6667, 0.1136], ["Ga", 0.8333, 0.1667, 0.1136], ["N", 0.1667, 0.6667, 0.1276], ["N", 0.3333, 1.0, 0.1276], ["N", 0.1667, 0.1667, 0.1276], ["N", 0.3333, 0.5, 0.1276], ["N", 0.5, 0.8333, 0.1276], ["N", 0.5, 0.3333, 0.1276], ["N", 0.6667, 0.6667, 0.1276], ["N", 0.8333, 1.0, 0.1276], ["N", 0.6667, 0.1667, 0.1276], ["N", 0.8333, 0.5, 0.1276], ["N", 0.0, 0.8333, 0.1276], ["N", 1.0, 0.3333, 0.1276], ["Ga", 0.1667, 0.6667, 0.1704], ["Ga", 0.3333, 1.0, 0.1704], ["Ga", 0.1667, 0.1667, 0.1704], ["Ga", 0.3333, 0.5, 0.1704], ["Ga", 0.5, 0.8333, 0.1704], ["Ga", 0.5, 0.3333, 0.1704], ["Ga", 0.6667, 0.6667, 0.1704], ["Ga", 0.8333, 1.0, 0.1704], ["Ga", 0.6667, 0.1667, 0.1704], ["Ga", 0.8333, 0.5, 0.1704], ["Ga", 0.0, 0.8333, 0.1704], ["Ga", 1.0, 0.3333, 0.1704], ["N", 0.0, 0.5, 0.1844], ["N", 0.1667, 0.8333, 0.1844], ["N", 0.0, 0.0, 0.1844], ["N", 0.1667, 0.3333, 0.1844], ["N", 0.3333, 0.6667, 0.1844], ["N", 0.3333, 0.1667, 0.1844], ["N", 0.5, 0.5, 0.1844], ["N", 0.6667, 0.8333, 0.1844], ["N", 0.5, 0.0, 0.1844], ["N", 0.6667, 0.3333, 0.1844], ["N", 0.8333, 0.6667, 0.1844], ["N", 0.8333, 0.1667, 0.1844], ["Ga", 0.0, 0.5, 0.2272], ["Ga", 0.1667, 0.8333, 0.2272], ["Ga", 0.0, 0.0, 0.2272], ["Ga", 0.1667, 0.3333, 0.2272], ["Ga", 0.3333, 0.6667, 0.2272], ["Ga", 0.3333, 0.1667, 0.2272], ["Ga", 0.5, 0.5, 0.2272], ["Ga", 0.6667, 0.8333, 0.2272], ["Ga", 0.5, 0.0, 0.2272], ["Ga", 0.6667, 0.3333, 0.2272], ["Ga", 0.8333, 0.6667, 0.2272], ["Ga", 0.8333, 0.1667, 0.2272], ["N", 0.1667, 0.6667, 0.2412], ["N", 0.3333, 1.0, 0.2412], ["N", 0.1667, 0.1667, 0.2412], ["N", 0.3333, 0.5, 0.2412], ["N", 0.5, 0.8333, 0.2412], ["N", 0.5, 0.3333, 0.2412], ["N", 0.6667, 0.6667, 0.2412], ["N", 0.8333, 1.0, 0.2412], ["N", 0.6667, 0.1667, 0.2412], ["N", 0.8333, 0.5, 0.2412], ["N", 0.0, 0.8333, 0.2412], ["N", 1.0, 0.3333, 0.2412], ["H", 0.3333, 1.0, 0.2635], ["H", 0.1667, 0.1667, 0.2635], ["H", 0.3333, 0.5, 0.2635], ["H", 0.5, 0.8333, 0.2635], ["H", 0.6667, 0.6667, 0.2635], ["H", 0.6667, 0.1667, 0.2635], ["H", 0.8333, 0.5, 0.2635], ["H", 0.0, 0.8333, 0.2635], ["H", 1.0, 0.3333, 0.2635], ["O", 0.6339, 0.781, 0.7729], ["O", 0.9843, 0.177, 0.8762], ["O", 0.6996, 0.8465, 0.6556], ["Tb", 0.4663, 0.1649, 0.9293], ["O", 0.8872, 0.3008, 0.7332], ["O", 0.0276, 0.5817, 0.8558], ["O", 0.6521, 0.3187, 0.9586], ["Tb", 0.5162, 0.673, 0.6794], ["O", 0.9437, 0.1495, 0.7666], ["O", 0.0521, 0.4816, 0.9036], ["O", 0.1231, 0.0202, 0.8562], ["O", 0.6435, 0.2818, 0.7544], ["Tb", 0.6542, 0.493, 0.7451], ["O", 0.3441, 0.058, 0.7797], ["O", 0.9059, 0.9422, 0.8098], ["O", 0.1148, 0.2631, 0.7199], ["O", 0.8327, 0.5066, 0.7172], ["O", 0.0464, 0.75, 0.7123], ["O", 0.5016, 0.4915, 0.655], ["Tb", 0.5458, 0.2333, 0.801], ["O", 0.3775, 0.0702, 0.8357], ["Tb", 0.8949, 0.9541, 0.8611], ["Tb", 0.5619, 0.1307, 0.8639], ["O", 0.343, 0.6774, 0.6546], ["O", 0.2719, 0.2606, 0.8156], ["Tb", 0.0549, 0.3893, 0.7686], ["Si", 0.7205, 0.2215, 0.734], ["O", 0.6838, 0.1986, 0.6993], ["O", 0.6719, 0.3342, 0.8386], ["Si", 0.9928, 0.5794, 0.8897], ["Tb", 0.1821, 0.7032, 0.6766], ["O", 0.4108, 0.0062, 0.7189], ["Tb", 0.7454, 0.9955, 0.7918], ["O", 0.3519, 0.7928, 0.8467], ["Tb", 0.5574, 0.6487, 0.9358], ["O", 0.0202, 0.5811, 0.7626], ["Tb", 0.6978, 0.4849, 0.6772], ["O", 0.2888, 0.4752, 0.7816], ["Tb", 0.9995, 0.3446, 0.6857], ["O", 0.8587, 0.1805, 0.6543], ["O", 0.1515, 0.811, 0.9599], ["Tb", 0.5997, 0.9622, 0.9298], ["Tb", 0.3322, 0.1456, 0.7409], ["O", 0.6675, 0.8458, 0.8414], ["Tb", 0.9504, 0.5958, 0.8112], ["O", 0.833, 0.6701, 0.8439], ["Tb", 0.9664, 0.8087, 0.9368], ["O", 0.0147, 0.9991, 0.9606], ["O", 0.4485, 0.3639, 0.7716], ["Tb", 0.3083, 0.3341, 0.6879], ["O", 0.6739, 0.169, 0.9071], ["O", 0.0149, 0.5082, 0.9606], ["O", 0.6489, 0.0514, 0.7451], ["Si", 0.4877, 0.9322, 0.7342], ["O", 0.0269, 0.9955, 0.6535], ["O", 0.391, 0.5256, 0.7134], ["O", 0.3616, 0.6523, 0.9622], ["Tb", 0.2085, 0.6706, 0.9375], ["Tb", 0.2198, 0.8769, 0.8648], ["Si", 0.3727, 0.4061, 0.7987], ["O", 0.6938, 0.6572, 0.7068], ["O", 0.5162, 0.8357, 0.7111], ["Tb", 0.1371, 0.0175, 0.8055], ["O", 0.4385, 0.4418, 0.9588], ["O", 0.1959, 0.8923, 0.6533], ["O", 0.7706, 0.5774, 0.7831], ["O", 0.1587, 0.3042, 0.9626], ["Tb", 0.3655, 0.8934, 0.8053], ["O", 0.2457, 0.2498, 0.9164], ["Tb", 0.8327, 0.3499, 0.935], ["O", 0.5348, 0.9984, 0.6538], ["Tb", 0.715, 0.0174, 0.6828], ["O", 0.8335, 0.5099, 0.9011], ["O", 0.1098, 0.0593, 0.7529], ["O", 0.6652, 0.8503, 0.9593], ["O", 0.7821, 0.6593, 0.9588], ["Tb", 0.2843, 0.2483, 0.8676], ["Si", 0.9959, 0.5981, 0.7284], ["Tb", 0.7162, 0.7085, 0.8109], ["O", 0.3878, 0.9928, 0.897], ["O", 0.2755, 0.4478, 0.8617], ["Si", 0.2928, 0.2993, 0.9498], ["O", 0.9933, 0.4032, 0.8111], ["Si", 0.012, 0.1154, 0.7381], ["O", 0.3161, 0.1675, 0.6488], ["Tb", 0.9934, 0.1313, 0.928], ["O", 0.8912, 0.9191, 0.9079], ["O", 0.1024, 0.5501, 0.7125], ["Tb", 0.0638, 0.3886, 0.8569], ["Tb", 0.46, 0.6791, 0.8639], ["O", 0.2148, 0.072, 0.6964], ["O", 0.8936, 0.0091, 0.7139], ["O", 0.6354, 0.3091, 0.6494], ["Tb", 0.6722, 0.4903, 0.8703], ["O", 0.3966, 0.8254, 0.76], ["O", 0.0825, 0.7376, 0.9027], ["Tb", 0.9008, 0.8221, 0.6935], ["O", 0.481, 0.0066, 0.9595], ["O", 0.5999, 0.0646, 0.8091], ["Si", 0.181, 0.0286, 0.6629], ["O", 0.4626, 0.7587, 0.9085], ["O", 0.3202, 0.1765, 0.9628], ["Tb", 0.4823, 0.1383, 0.6772], ["O", 0.841, 0.1652, 0.9557], ["O", 0.017, 0.517, 0.6552], ["O", 0.4881, 0.2774, 0.8849], ["O", 0.1341, 0.8167, 0.8136], ["O", 0.496, 0.3194, 0.7058], ["O", 0.1656, 0.3437, 0.6562], ["Tb", 0.4366, 0.6517, 0.7528], ["O", 0.8507, 0.6774, 0.6547], ["O", 0.4971, 0.5221, 0.8193], ["O", 0.5763, 0.5971, 0.8909]]}, "definitions": "The barrier for holes is the channel's valence edge less the insulator's, and that for electrons is the insulator's conduction edge less the channel's. By our own rule, the glass's valence edge passes over one filled level for every 20 anions, which in oxides usually puts it 0.2 to 0.7 eV under the highest, and with nitrogen can put it further. Its conduction edge passes over up to as many empty levels that are spread over fewer than ten atoms.", "run_times": ["r²SCAN and HSE06 on the channel's crystal in our DFT code (4 atoms): 11 s on 16 vCPUs (Intel Xeon).", "melt, quench and vibrations of the glass with PET-MAD, 6 runs (104 atoms): 1,886 to 2,023 s each on 4 vCPUs (AMD EPYC).", "r²SCAN relaxation of the glass in our DFT code, 6 runs (104 atoms): 145 to 637 s each on 16 vCPUs (AMD EPYC, Intel Xeon).", "levels of the glass in our DFT code, once with HSE06 and twice with dielectric-dependent PBE0, 6 runs (104 atoms): 287 to 531 s each on 16 vCPUs (Intel Xeon).", "melt and quench of the insulator on the channel with PET-MAD, 10 runs (281 atoms): 754 to 1,422 s each on 16 vCPUs (AMD EPYC, Intel Xeon).", "r²SCAN relaxation of the stack in our DFT code, 10 runs (371 atoms): 387 to 1,198 s each on 16 vCPUs (Intel Xeon)."]}